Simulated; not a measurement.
{"formula": "RbAs4F13", "space_group": "I-4", "property": "relaxed structure and formation energy", "method": {"name": "r²SCAN", "program": "dft", "known_error": "On oxides and halides in our tests, it missed measured formation enthalpies by 0.07 eV per atom and volumes by 1% on average. Its competing phases and elements may have used any of our builds. Put on one zero, their energies agreed within 0.13 meV per atom in nine of ten, but about one magnetic run in fifty ended in another state."}, "notes": ["A learned potential took the relaxation's first steps, and DFT finished it. No distortion of lower symmetry was looked for, except any that an order of spins or orbitals brings, so the crystal may be unstable against one.", "The hull is built from a list of measured and predicted phases of these elements, in the same method. Most of those were relaxed by a learned potential and then loosely by DFT, which in a few left the potential's cell as it was.", "A label such as F1 counts that element's sites, in the structure's order.", "The formation energy is relative to bcc Rb, black As (not its usual form) and F₂ molecules.", "Our list of phases has no other structure of this formula, so none was compared.", "The gap of a halide in r²SCAN is typically 25 to 35% too narrow, by our tests."], "structure": {"cell": {"a": 9.47, "c": 6.466}, "sites": [["Rb", "2a", 0, 0, 0], ["As", "8g", 0.0107, 0.3026, 0.4885], ["F", "2c", 0, 0.5, 0.25], ["F", "8g", 0.0746, 0.1617, 0.6468], ["F", "8g", 0.0885, 0.6473, 0.9202], ["F", "8g", 0.1072, 0.2358, 0.2804]], "relaxed_in": "r²SCAN", "before_relaxation": {"source": "a guess, made by putting other elements into another crystal's structure, and relaxing or resizing it with learned potentials", "space_group": "I-4", "cell": {"a": 9.366, "c": 6.556}, "sites": [["Rb", "2a", 0, 0, 0], ["As", "8g", 0.0093, 0.3031, 0.4903], ["F", "2c", 0, 0.5, 0.25], ["F", "8g", 0.0749, 0.1611, 0.6478], ["F", "8g", 0.086, 0.6469, 0.918], ["F", "8g", 0.1093, 0.2356, 0.2865]]}}, "values": {"formation_energy_eV_per_atom": -2.392, "energy_above_hull_meV_per_atom": 0, "cohesive_energy_eV_per_atom": 3.71, "band_gap_eV": 5.92, "gap_is_direct": false, "least_direct_gap_eV": 6.06, "density_g_per_cm3": 3.62, "volume_Å3_per_atom": 16.11, "magnetic_order": "none", "dimensions_of_bonding": 3, "is_polar": false, "nearest_neighbours_Å": {"As–F": 1.75, "Rb–F": 2.84}, "neighbours": {"Rb": "12 F (4 at 2.84, 4 at 3.05 and 4 at 3.48 Å)", "As": "4 F (3 at 1.75 to 1.79 and 1 at 2.43 Å) [AsF₃ trigonal pyramid]", "F1": "4 As at 2.43 Å", "F2": "1 As at 1.79 Å and 1 Rb at 2.84 Å", "F3": "1 As at 1.76 Å and 1 Rb at 3.48 Å", "F4": "1 As at 1.75 Å and 1 Rb at 3.05 Å"}, "lowest_mixture_of_other_formulas": [{"formula": "RbAs2F7", "space_group": "P2_1/c", "share_of_atoms": 0.556, "formation_energy_eV_per_atom": -2.462, "structure_is_by_analogy": true}, {"formula": "AsF3", "space_group": "Pna2_1", "share_of_atoms": 0.444, "formation_energy_eV_per_atom": -2.271, "structure_is_from": "the Materials Project"}], "energy_above_that_mixture_meV_per_atom": -15}, "notes_on_the_results": {"notes": ["Through its 4 F, As shares corners with 3 As (As–F–As 101 to 114°). That count leaves out Rb.", "The relaxed crystal is itself among the listed phases, one built by analogy with a form of CsAs₄F₁₃.", "No moments survive from a start with parallel spins.", "The band gap is indirect, from Γ to a point near k = (0, 0, 0.71). The least direct gap lies at a point near k = (0, 0, 0.5). Here k is in the reciprocal axes of the conventional cell."]}, "run_times": {"relaxation_and_ground_state": ["The learned potential PET-MAD, first guess at the structure, which DFT may not use (18 atoms): 11 s on 4 vCPUs (AMD EPYC).", "r²SCAN single point (18 atoms, 32 k-points, spin-polarised): 14 s on 4 vCPUs (Intel Xeon).", "r²SCAN relaxation (18 atoms, 32 k-points, 7 steps): 21 s on 4 vCPUs (Intel Xeon).", "r²SCAN relaxation (18 atoms, 160 k-points, 2 steps): 11 s on 16 vCPUs (AMD EPYC).", "r²SCAN single point with band energies (18 atoms, 32 k-points, bands at 45 k-points): 9 s on 16 vCPUs (AMD EPYC).", "r²SCAN single point with band energies, 2 runs (18 atoms, 32 k-points, bands at 15 k-points): 19 to 23 s each on 4 vCPUs (Intel Xeon).", "Together these used 11 vCPU-minutes."]}}